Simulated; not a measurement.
{"formula": "PdSnSe4", "space_group": "C2/m", "property": "refractive index and optical absorption", "method": {"name": "r²SCAN+rVV10 by independent particles, moved to HSE06's gap, without excitons, local fields, phonons or spin–orbit coupling", "program": "dft", "known_error": "In our tests on 54 crystals with direct gaps over 1.2 eV, it missed the refractive index measured below the gap by 3% on average, while Abbe numbers were about a quarter too high, and absorption near the edge was often only half the measured."}, "notes": ["Local fields would lower the index and the absorption most for light polarised perpendicular to its layers. In our tests on four layered semiconductors, that index less the one within the layers was 0.2 to 0.6 too high, so a large birefringence may be half the real one, and a small one many times too small or of the wrong sign.", "The onsets share the error of HSE06's gap. In our tests on nine compounds of Pd, Pt or Ir without moments, none an oxide, fluoride or chloride, HSE06 missed the measured gap by 0.3 eV on average, either way."], "caution": "Some of these results are doubtful; see the notes after them.", "structure": {"cell": {"a": 11.631, "b": 3.782, "c": 6.48, "beta": 100.63}, "sites": [["Pd", "2a", 0, 0, 0], ["Sn", "2d", 0, 0.5, 0.5], ["Se", "4i", 0.1317, 0, 0.3571], ["Se", "4i", 0.3784, 0, 0.1062]], "relaxed_in": "r²SCAN+rVV10", "starting_structure": "a calculated one from the Open Quantum Materials Database"}, "values": {"refractive_index_at_long_wavelengths": 4.31, "electronic_permittivity": 18.6, "refractive_index_at_589_nm": 4.0, "refractive_index_at_589_nm_by_polarisation": {"at 5° from a": 3.56, "along b": 4.32, "nearly perpendicular to the ab plane": 4.31}, "birefringence_at_long_wavelengths": 0.307, "birefringence_at_589_nm": 0.758, "abbe_number": null, "onset_of_direct_absorption_at_1_per_μm_eV": 0.93, "onset_above_band_gap_eV": 0.55, "onset_of_direct_absorption_at_10_per_μm_eV": 1.19, "direct_absorption_at_589_nm_per_μm": 60, "efficiency_of_an_ideal_solar_cell_0.5_μm_thick_by_direct_absorption_percent": 6.2}, "ground_state": {"method": "r²SCAN+rVV10", "program": "dft", "energy_above_hull_meV_per_atom": 0, "magnetic_order": "none"}, "notes_on_the_results": {"notes": ["Every transition is moved up by 0.25 eV, which makes the least direct gap 0.91 eV, as in HSE06. The band gap in HSE06 is 0.38 eV, and without phonons nothing is absorbed between the two.", "The transition across r²SCAN+rVV10's least direct gap, at Γ, is weak: its Kane energy 2|p|²/m is 0.61 eV, as a mean over polarisations. The first transition at that point whose mean Kane energy is 1 eV or more lies 0.67 eV higher.", "Some polarisation reaches 1 per μm at 0.91 eV, and at 1.03 eV all of them do, a spread of 0.12 eV. The first polarisation lies at 36° from a and the last at 45° from c, 88° apart.", "Up to 8 eV, the mean ε₂, smoothed, has peaks of 24 at 1.7 eV and 7.6 at 6.3 eV.", "Light of 589 nm lies above the direct gap, so the index there is the real part of a complex one, which we haven't tested and which can change fast with the wavelength. The mean index doesn't rise from 656 nm to 486, where it is 4.28 and 2.77, so it has no Abbe number.", "Sunlight (AM1.5G) offers 67.2 mA/cm² above the band gap of 0.38 eV, of which a film 500 nm thick on a mirror, with no reflection at its front, absorbs 51.1 by direct transitions. With only the radiative loss of a perfect absorber with that gap, a film's efficiency would be 6.2%.", "Spin–orbit coupling, which is left out, narrows the least direct gap by 0.07 eV, and may move the onsets by as much.", "The remaining notes are on the crystal's structure and ground state.", "The crystal's relaxation began in space group P-1 with 6 atoms in the primitive cell, and ended within 0.03 Å of the higher symmetry of space group C2/m.", "In r²SCAN+rVV10, a gap as narrow as this crystal's is often half the real one, or less."]}, "run_times": {"this_property": ["HSE06 single point with band energies, 4 runs (6 atoms, 112 k-points): from 26 s (bands at 9 k-points) to 31 s (bands at 15 k-points) on 16 vCPUs (AMD EPYC), summing to 1.8 min.", "HSE06 single point (6 atoms, 112 k-points): 88 s on 16 vCPUs (AMD EPYC).", "r²SCAN+rVV10 single point with independent-particle optics, 2 runs (6 atoms, 264 k-points): 15 s (1 k-point for the optics, 15 empty bands) and 2.1 min (32 empty bands) on 16 vCPUs (AMD EPYC).", "Together these used 90 vCPU-minutes."]}}